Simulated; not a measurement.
{"formula": "Sr3Ga2P4", "space_group": "C2/c", "property": "point defect", "of": {"defect": "P on Ga's site"}, "method": {"name": "r²SCAN supercell at one k-point, searched from several starting structures in PBEsol, corrected for its size, and set against HSE06's band edges", "program": "VASP 6.6.1, with our DFT code for the band edges and the permittivity, and pydefect 0.10.1 for the correction", "known_error": "This sort of defect wasn't checked systematically, but donors' levels deeper than 0.1 eV were 0.4 eV from measured ones on average, and anion vacancies' 0.6 eV; formation energies were 0.5 eV off for Schottky and Frenkel pairs, nearly all in halides, and a like calculation of neutral oxygen vacancies was 0.8 eV off."}, "notes": ["Charges from +2 to −2 were calculated, in a supercell of 54 atoms whose images lie 10.2 Å apart. There, at one mean-value k-point, away from Γ, VASP relaxed 19 defect structures with PBEsol, and then, with r²SCAN, the best at each charge that the defect held. A relaxation stops, often at its first step in the second functional, once it is predicted to gain under 4 meV more in the first or 8 meV in the second, and that gain is counted. One that runs out of steps may have up to 50 meV left. The size correction (after Kumagai and Oba) uses a static permittivity of 14.8 to 18.5 by axis.", "Only the nearest neighbours are listed, so longer bonds may be left out.", "The remaining notes are on the crystal's structure and ground state.", "The gap in r²SCAN is typically 20 to 30% too narrow, by our tests."], "caution": "The crystal's structure or ground state is in some doubt; see the notes after the results.", "structure": {"cell": {"a": 13.201, "b": 10.219, "c": 6.661, "beta": 90.41}, "sites": [["Sr", "4e", 0, 0.1003, 0.25], ["Sr", "8f", 0.1235, 0.3712, 0.5393], ["Ga", "8f", 0.2037, 0.1205, 0.9174], ["P", "8f", 0.1194, 0.3231, 0.0224], ["P", "8f", 0.1581, 0.0817, 0.5757]], "relaxed_in": "r²SCAN", "starting_structure": "a calculated one from the Materials Project"}, "values": {"host_band_gap_eV": 1.77, "stable_charges": [2, 0, -2], "further_charges_may_be_stable": true, "transition_levels": [{"charges": "+2/0", "above_valence_band_eV": 0.56, "below_conduction_band_eV": 1.22}, {"charges": "0/-2", "above_valence_band_eV": 1.39, "below_conduction_band_eV": 0.38}], "formation_energy_with_fermi_level_at_valence_band_top_eV": {"+2": 0.12, "+1": 0.74, "0": 1.24, "-1": 2.74, "-2": 4.02}, "formation_energy_with_fermi_level_in_mid_gap_eV": 1.24, "growth_for_these_energies": {"favours_the_defect": "most", "chemical_potentials_from_elements_at_0_K_eV": {"P": -0.33, "Ga": -0.72}, "in_equilibrium_with": ["solid GaP from the Materials Project", "solid Sr₃P₄ from the Materials Project"]}, "opposite_growth": {"chemical_potentials_from_elements_at_0_K_eV": {"P": -1.0, "Ga": -0.17}, "in_equilibrium_with": ["solid Sr₃GaP₃", "solid SrGa₄ from the Materials Project"], "adds_to_formation_energy_eV": 1.23}, "capture_of_a_carrier": {"charge_before": 2, "captures": "electron", "zero_phonon_line_eV": 1.16, "relaxation_energy_eV": 0.44, "mean_phonon_energy_meV": 25, "huang_rhys_factor": 17.3, "classical_barrier_to_nonradiative_capture_eV": 0.3, "emission_peak_if_radiative_eV": 0.72, "emission_width_at_300_K_eV": 0.37}}, "ground_state": {"method": "r²SCAN", "program": "our DFT code", "energy_above_hull_meV_per_atom": 0, "magnetic_order": "none"}, "notes_on_the_results": {"notes": ["Aligned by the mean electrostatic potential, HSE06's valence-band top lies 0.24 eV below r²SCAN's, and its conduction-band bottom 0.11 eV above r²SCAN's, whose gap is 1.42 eV with the supercell's settings. Unless it is said below, a deep level stays put while those edges move, so its depth changes by that edge's shift.", "The level (+2/0) takes more than one electron at once, but there the charge +1 lies 0.06 eV higher, so near that a negative U isn't shown. The level (0/−2) takes more than one electron at once (negative U), and there the charge −1 lies 0.12 eV higher.", "At a charge of +2, it has 4 P at 2.20 to 2.22 Å, where Ga had 4 P at 2.38 to 2.45 Å. At a charge of 0, it has 3 P at 2.19 to 2.24 Å, where Ga had 4 P at 2.38 to 2.45 Å (of which 1 P is now 3.18 Å away), and lies 0.3 Å off the site. At a charge of −2, it has 2 P at 2.18 to 2.25 Å, where Ga had 4 P at 2.38 to 2.45 Å (of which 2 P are now 3.03 to 3.52 Å away), and lies 0.6 Å off the site.", "At a charge of +2 the defect can capture an electron from the conduction-band bottom, which frees 1.16 eV. The atoms then move, by 3.6 amu^½ Å in mass-weighted distance, and give 0.44 eV to phonons, so the emission peaks at 0.72 eV. Of that relaxation, 0.10 eV is the correction for the cell's size, mostly for the ions' polarisation beyond it. The motion and its forces are only those within the cell. By the forces that set off that motion, the phonons' mean energy is 25 meV, and so the Huang–Rhys factor is 17. That makes the band 0.25 eV wide at half its height in the cold, and 0.37 eV at 300 K. The two states' parabolas cross 0.30 eV up, which is the classical barrier to capture without light. Any error in HSE06's gap passes into these energies. This capture is at the level (+2/+1), 0.62 eV above the valence-band top and 1.16 eV below the conduction-band bottom. That isn't among the levels above, since the state at a charge of +1 misses being stable by 0.06 eV where it comes nearest. In that state, with one unpaired electron and 58% of the atoms' spin on two P, it has 4 P at 2.22 to 2.59 Å, where Ga had 4 P at 2.38 to 2.45 Å. Stiff modes rule the phonons' mean energy, so the Huang–Rhys factor is a lower bound. In our tests in GaN, this method's emission peaks were 0.15 to 0.9 eV too low.", "The remaining notes are on the crystal's structure and ground state.", "Learned potentials relaxed some other structures of this formula and put them higher, and DFT didn't calculate them, so one may still be lower."]}, "run_times": {"this_property": ["Our DFT code, r²SCAN single point (18 atoms, 24 k-points): 11 s on 4 vCPUs (AMD EPYC).", "Our DFT code, HSE06 single point with band energies (18 atoms, 36 k-points, bands at 4 k-points): 2.8 min on 32 vCPUs (AMD EPYC).", "Our DFT code, r²SCAN single point with band energies (18 atoms, 50 k-points, bands at 4 k-points): 15 s on 4 vCPUs (AMD EPYC).", "Our DFT code, r²SCAN DFPT Γ-point phonons, permittivity and Born charges with their ground state (18 atoms, 32 k-points, further k-points of its own for the field's response): 2.4 min on 16 vCPUs (AMD EPYC).", "pydefect, finite-size charge corrections, 20 runs: 2 to 3 s each on 4 vCPUs (AMD EPYC), summing to 54 s.", "Its runs, timed or not, include those on the perfect crystal, and any on an element, but not those behind its hull of competing phases."]}}